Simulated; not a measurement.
{"formula": "Sr2AgAu3Zn4", "space_group": "P-4m2", "property": "relaxed structure and formation energy", "method": {"name": "r²SCAN", "program": "our DFT code", "known_error": "On alloys and other crystals with few anions or none in our tests, it missed measured formation enthalpies by 0.05 eV per atom and volumes by 1.5% on average. Its competing phases and elements may have used any of our builds. Put on one zero, their energies agreed within 0.13 meV per atom in nine of ten, but about one magnetic run in fifty ended in another state."}, "notes": ["A learned potential took the relaxation's first steps, and DFT finished it. No distortion of lower symmetry was looked for, except any that an order of spins or orbitals brings, so the crystal may be unstable against one.", "The values with spin–orbit coupling rest on a further run, with no atom moved. All the others leave it out. In our tests on six compounds, our DFT code and VASP differed by 0.01 eV per atom on average in the coupling's effect on the formation energy.", "The hull is built from a list of measured and predicted phases of these elements, in the same method. Most of those were relaxed by a learned potential and then loosely by DFT, which in a few left the potential's cell as it was.", "In our tests the cohesive energies of 22 transition metals missed by 0.4 eV per atom on average, and a compound carries its elements' errors in proportion.", "The states at the Fermi level are averaged over about 0.1 eV.", "A label such as Au1 counts that element's sites, in the structure's order.", "The formation energy is relative to fcc Sr (ferromagnetic in r²SCAN, unlike the real metal; the moments lower that metal by about 8 meV per Sr atom), fcc Ag, fcc Au and hcp Zn.", "Our list of phases has no other structure of this formula, so none was compared."], "structure": {"cell": {"a": 4.514, "c": 10.448}, "sites": [["Sr", "2g", 0, 0.5, 0.25], ["Ag", "1a", 0, 0, 0], ["Au", "1b", 0.5, 0.5, 0], ["Au", "2g", 0, 0.5, 0.6288], ["Zn", "1c", 0.5, 0.5, 0.5], ["Zn", "1d", 0, 0, 0.5], ["Zn", "2g", 0, 0.5, 0.8742]], "relaxed_in": "r²SCAN", "before_relaxation": {"source": "a calculated one from the Alexandria database", "space_group": "P-4m2", "cell": {"a": 4.559, "c": 10.62}, "sites": [["Sr", "2g", 0, 0.5, 0.2496], ["Ag", "1a", 0, 0, 0], ["Au", "1b", 0.5, 0.5, 0], ["Au", "2g", 0, 0.5, 0.6298], ["Zn", "1c", 0.5, 0.5, 0.5], ["Zn", "1d", 0, 0, 0.5], ["Zn", "2g", 0, 0.5, 0.8731]]}}, "values": {"formation_energy_eV_per_atom": -0.482, "energy_above_hull_meV_per_atom": 4, "cohesive_energy_eV_per_atom": 2.74, "band_gap_eV": 0.0, "states_at_fermi_level_per_eV_per_atom": 0.41, "unenhanced_sommerfeld_coefficient_mJ_per_K2_per_mol_of_atoms": 0.97, "density_g_per_cm3": 8.86, "volume_Å3_per_atom": 21.29, "magnetic_order": "none", "formation_energy_with_spin_orbit_eV_per_atom": -0.492, "band_gap_with_spin_orbit_eV": 0.0, "states_at_fermi_level_with_spin_orbit_per_eV_per_atom": 0.4, "dimensions_of_bonding": 3, "is_polar": false, "nearest_neighbours_Å": {"Au–Zn": 2.56, "Ag–Zn": 2.61, "Sr–Au": 3.43}, "neighbours": {"Sr": "6 Au (4 at 3.43 and 2 at 3.45 Å), 8 Zn at 3.45 Å and 2 Ag at 3.45 Å", "Ag": "4 Zn at 2.61 Å, 4 Au at 3.19 Å and 4 Sr at 3.45 Å [distorted cuboctahedron]", "Au1": "4 Zn at 2.61 Å, 4 Ag at 3.19 Å and 4 Sr at 3.45 Å [distorted cuboctahedron]", "Au2": "5 Zn (1 at 2.56 and 4 at 2.63 Å) and 4 Sr at 3.43 Å", "Zn1 and Zn2": "4 Au at 2.63 Å, 4 Zn at 3.19 Å and 4 Sr at 3.45 Å", "Zn3": "3 Au (1 at 2.56 and 2 at 2.61 Å), 2 Ag at 2.61 Å and 4 Sr at 3.45 Å"}, "lowest_mixture_of_other_formulas": [{"formula": "SrAu2Zn2", "space_group": "I4/mmm", "share_of_atoms": 0.414, "formation_energy_eV_per_atom": -0.558, "structure_is_from": "OQMD"}, {"formula": "Sr3Au4Zn4", "space_group": "Immm", "share_of_atoms": 0.369, "formation_energy_eV_per_atom": -0.598, "structure_is_from": "OQMD"}, {"formula": "SrAg8Zn4", "space_group": "I4/mmm", "share_of_atoms": 0.163, "formation_energy_eV_per_atom": -0.135, "structure_is_from": "OQMD"}, {"formula": "Sr4Zn51", "space_group": "R-3", "share_of_atoms": 0.054, "formation_energy_eV_per_atom": -0.219, "structure_is_from": "the Materials Project"}], "energy_above_that_mixture_meV_per_atom": 4}, "notes_on_the_results": {"notes": ["No lower state came from starting with parallel spins."]}, "run_times": {"relaxation_and_ground_state": ["The learned potential PET-MAD, first guess at the structure, which DFT may not use (10 atoms): 16 s on 4 vCPUs (AMD EPYC).", "Our DFT code, r²SCAN single point, 5 runs (10 atoms): from 16 s (144 k-points, light settings) to 37 s (432 k-points) on 4 vCPUs (AMD EPYC), summing to 2.0 min.", "Our DFT code, r²SCAN relaxation (10 atoms, 192 k-points, 5 steps): 13 s on 16 vCPUs (AMD EPYC).", "Our DFT code, r²SCAN single point with band energies (10 atoms, 216 k-points, bands at 121 k-points): 16 s on 16 vCPUs (AMD EPYC).", "Our DFT code, r²SCAN single point with density of states (10 atoms, 147 k-points, 1,176-point k-mesh for the density of states): 14 s on 16 vCPUs (AMD EPYC).", "Our DFT code, r²SCAN+SOC single point with density of states (10 atoms, 147 k-points, 1,176-point k-mesh for the density of states): 50 s on 16 vCPUs (AMD EPYC).", "Together these used 34 vCPU-minutes."]}}